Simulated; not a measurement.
{"formula": "K2FeCl4", "space_group": "P2_1", "property": "band gap", "method": {"name": "HSE06, without phonons or spin–orbit coupling", "program": "dft", "known_error": "In our tests on 44 magnetic insulators of 3d metals, HSE06 missed the measured gap, mostly an edge of absorption, by 0.7 eV on average, and was usually too wide."}, "notes": ["Excitations within a partly filled d shell can absorb light far below this gap.", "Coordinates of k are in the reciprocal axes of the conventional cell.", "The remaining notes are on the crystal's structure and ground state.", "r²SCAN+U+rVV10 can choose the wrong magnetic order, or give one to a crystal that really has none.", "With a U, an order of the d orbitals can distort a crystal far more than it really does."], "caution": "The crystal's structure or ground state is in some doubt; see the notes after the results.", "values": {"band_gap_eV": 3.7, "gap_type": "indirect, but nearly direct", "valence_top_at": "zone-boundary point k = (0.5, 0.5, −0.5)", "conduction_bottom_at": "zone-boundary point k = (0, 0.5, 0.5)", "least_direct_gap_eV": 3.71, "least_direct_gap_at": "zone-boundary point k = (0.5, 0.5, −0.5)", "sizes_of_the_largest_moments_within_atomic_spheres_μB": {"Fe": 3.48}}, "structure": {"cell": {"a": 7.003, "b": 7.019, "c": 8.488, "beta": 108.73}, "sites": [["K", "2a", 0.2092, 0, 0.0542], ["K", "2a", 0.2651, 0.9931, 0.5657], ["Fe", "2a", 0.2387, 0.522, 0.8035], ["Cl", "2a", 0.0079, 0.261, 0.2613], ["Cl", "2a", 0.0258, 0.2604, 0.7441], ["Cl", "2a", 0.4186, 0.5734, 0.0791], ["Cl", "2a", 0.4227, 0.5394, 0.6231]], "relaxed_in": "r²SCAN+U+rVV10 (U = 2.5 eV on Fe)", "starting_structure": "a calculated one from the Alexandria database"}, "ground_state": {"method": "r²SCAN+U+rVV10", "program": "dft", "energy_above_hull_meV_per_atom": 41, "band_gap_eV": 2.98, "magnetic_order": "antiferromagnetic", "kind_of_order_is_decided_in_this_method": false}, "notes_on_the_results": {"notes": ["The remaining notes are on the crystal's structure and ground state.", "The crystal's relaxation began in space group P2_1/m with 14 atoms in the primitive cell, and didn't keep that symmetry.", "Another structure of this formula, one built by analogy with a form of K₂CoCl₄, in space group P2_1/c, lies 9 meV per atom below the crystal.", "The magnetic order is undecided, since the lowest states are too close to rank with confidence."]}, "run_times": {"this_property": ["HSE06 single point with band energies (14 atoms, 3×3×3 k-mesh, bands at 7 k-points, spin-polarised): 45 s on 16 vCPUs (AMD EPYC)."]}}